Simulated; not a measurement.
{"formula": "FeCoGaGe", "space_group": "F-43m", "property": "Bader charges", "method": {"name": "r²SCAN, with Bader's analysis of the density", "program": "our DFT code", "known_error": "In our tests on over 100 crystals, our DFT code's and VASP's mean charges of an element differed by 0.01 e in the median, and by about 0.3 e at most, in perchlorates, where our DFT code's match a calculation with all the electrons."}, "notes": ["A Bader charge is not an oxidation state: in a salt it's usually smaller, and in an alloy it also counts how the atoms share the space.", "Our own script averages the atoms' charges, and gives any maximum of the density on a bond between two like atoms of a non-metal or metalloid to those atoms.", "Electrons between the atoms, as in an electride, count as an atom's unless the density has a maximum there.", "The remaining notes are on the crystal's structure and ground state.", "r²SCAN puts the magnetic metals Cr, Fe and Co too low in energy beside many of their compounds, so one that has been made can seem unstable, most of all where that element is among its competing phases.", "r²SCAN can give a metal moments that are too large, or that the real one lacks, and can choose the wrong order."], "caution": "The crystal's structure or ground state is in some doubt; see the notes after the results.", "values": {"mean_charges_e": {"Fe": 0.0, "Co": -0.26, "Ga": 0.33, "Ge": -0.07}, "mean_basin_volumes_Å3": {"Fe": 11.2, "Co": 11.6, "Ga": 11.4, "Ge": 13.5}}, "structure": {"cell": {"a": 5.757}, "sites": [["Fe", "4a", 0, 0, 0], ["Co", "4b", 0.5, 0.5, 0.5], ["Ga", "4c", 0.25, 0.25, 0.25], ["Ge", "4d", 0.75, 0.75, 0.75]], "relaxed_in": "r²SCAN", "starting_structure": "a calculated one from the Alexandria database"}, "ground_state": {"method": "r²SCAN", "program": "our DFT code", "energy_above_hull_meV_per_atom": 213, "magnetic_order": "antiferromagnetic"}, "notes_on_the_results": {"notes": ["The remaining notes are on the crystal's structure and ground state.", "In its magnetic order, a distortion strains the crystal by up to 1.7%, which is averaged out in the structure that is given."]}, "run_times": {"this_property": ["Our DFT code, r²SCAN single point with Bader charges (8 atoms, 864 k-points, spin-polarised): 3.4 min on 4 vCPUs (Intel Xeon)."]}}